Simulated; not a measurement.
{"formula": "Cu3Au2Zn6", "space_group": "Imm2", "property": "orbital make-up of the electronic states", "method": {"name": "r²SCAN, with Löwdin's projections of the states", "program": "our DFT code", "known_error": "In our tests on 61 crystals, our DFT code and VASP agreed within 0.05 eV on a centre and 1 point on a share nine times in ten, but another choice of orbitals often changes a share by 10 to 60% of itself, and typically moves a centre by 0.1 eV, or by 0.3 for an early metal's d and 0.7 for a metal's p."}, "notes": ["Our DFT code projects the states on free atoms' orbitals, made orthogonal by Löwdin's method, and our own script averages over energy, so counts and shares are approximate.", "A shell's centre is the mean energy of the middle 80% of its filled states, over all its element's atoms, and its marks are the means around their 10% and 90% points. Its count includes its share of the bonds, so a formally empty shell has one too.", "In our tests against measurement (in arXiv:1505.05245 and arXiv:2007.11150), r²SCAN put the d states of Zn and Cd 1.6 to 3.2 eV too high.", "Energies are from the Fermi level, and states are counted down to −12 eV, or −17 for Zn 3d. A shell may have gaps between its marks, so its centre is a mean and needn't be a level. Weight in a distant band can pull a mark far out, and the centre too.", "Densities of states are of both spins, and are converged to about 5%, except beside narrow peaks and in dips. Those at the Fermi level are averaged over about 0.1 eV, so beside a steep edge they take in its tail.", "These states are calculated without spin–orbit coupling, which would split Au 5d."], "caution": "Some of these results are doubtful; see the notes after them.", "values": {"filled_shells": {"Cu 3d": {"electrons_per_atom": 9.8, "centre_eV": -3.12, "lower_mark_eV": -4.4, "upper_mark_eV": -2.2}, "Au 5d": {"electrons_per_atom": 9.8, "centre_eV": -5.12, "lower_mark_eV": -6.9, "upper_mark_eV": -3.3}, "Zn 3d": {"electrons_per_atom": 10.0, "centre_eV": -7.8, "lower_mark_eV": -8.4, "upper_mark_eV": -7.1}}, "states_at_the_fermi_level_per_eV_per_atom": 0.23, "mean_states_per_eV_per_atom_in_ranges_from_the_fermi_level": {"−1.5 to 0 eV": 0.3, "−0.3 to 0 eV": 0.25, "0 to 0.3 eV": 0.23, "0 to 1.5 eV": 0.21}, "shares_at_the_fermi_level_percent": {"Cu 3d": 9, "Au 5d": 5, "Zn 3d": 1, "the rest": 85}, "states_at_the_fermi_level_per_eV_per_atom_of_its_element": {"Cu 3d": 0.071, "Au 5d": 0.061, "Zn 3d": 0.005}}, "structure": {"cell": {"a": 4.117, "b": 10.533, "c": 7.242}, "sites": [["Cu", "2a", 0, 0, 0], ["Cu", "4d", 0, 0.1181, 0.314], ["Au", "4d", 0, 0.3668, 0.3522], ["Zn", "2a", 0, 0, 0.6394], ["Zn", "2b", 0, 0.5, 0.6943], ["Zn", "4d", 0, 0.2494, 0.6718], ["Zn", "4d", 0, 0.3393, 0.9956]], "relaxed_in": "r²SCAN", "starting_structure": "a calculated one from the Alexandria database"}, "ground_state": {"method": "r²SCAN", "program": "our DFT code", "energy_above_hull_meV_per_atom": 65, "magnetic_order": "none"}, "notes_on_the_results": {"notes": ["Within 1.5 eV of the Fermi level the density of states, per eV and atom and averaged over about 0.1 eV, is highest (0.36) at −0.95 eV. Within 1.5 eV of the Fermi level it is lowest (0.19) at the upper end of that range.", "The rest of the states lies in shells that aren't named, such as most elements' outer s, or in no orbital, as between the atoms. At the Fermi level it is so large that the named shells are a poor description. Most metals' empty p shells aren't projected on, so their neighbours' counts and shares take in part of that weight.", "The remaining notes are on the crystal's structure and ground state.", "The crystal's relaxation began in space group C2 with 11 atoms in the primitive cell, and ended within 0.03 Å of the higher symmetry of space group Imm2."]}, "run_times": {"this_property": ["Our DFT code, r²SCAN single point with density of states (11 atoms, 324 k-points, 2,057-point k-mesh for the density of states): 2.0 min on 16 vCPUs (Intel Xeon)."]}}